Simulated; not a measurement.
{"formula": "Ag2CdSiTeS3", "space_group": "Cm", "property": "a calculation that gave no result", "of": {"calculation": "a switching path"}, "method": {"name": "a switching path, for the crystal as relaxed in r²SCAN", "program": "The DFT code for the ground state"}, "notes": ["The remaining notes are on the crystal's structure and ground state.", "r²SCAN puts Cu's and Ag's filled d levels too high, so such a compound's gap is typically 0.6 to 1.1 eV too narrow, and can close."], "structure": {"cell": {"a": 8.236, "b": 7.94, "c": 7.135, "beta": 123.92}, "sites": [["Ag", "4b", 0, 0.2085, 0], ["Cd", "2a", 0.4714, 0, 0.4702], ["Si", "2a", 0.9532, 0, 0.4617], ["Te", "2a", 0.3198, 0, 0.7367], ["S", "2a", 0.8454, 0, 0.6725], ["S", "4b", 0.3625, 0.2832, 0.2453]], "relaxed_in": "r²SCAN", "starting_structure": "a calculated one from the Open Quantum Materials Database"}, "ground_state": {"method": "r²SCAN", "program": "dft", "energy_above_hull_meV_per_atom": 72, "magnetic_order": "none"}, "notes_on_the_results": {"notes": ["The polarisation would be the change from a reference, a non-polar structure halfway to the reversed crystal, and each one that DFT was given couldn't be relaxed, or changed too far as it relaxed. The search found only far references, which take a large shear, or a shift of over 1.2 Å for some atom or 0.56 Å as a root mean square. A real crystal may well not switch by so long a route."]}, "run_times": {"this_calculation": ["The learned potential PET-OMat, screening of polarisation-switching paths (8 atoms, 2 paths): 19 s on 4 vCPUs (AMD EPYC).", "r²SCAN relaxation, 5 runs (8 atoms): from 18 s (100 k-points, 15 steps) to 2.1 min (539 k-points, 20 steps) on 16 vCPUs (AMD EPYC), summing to 3.7 min.", "r²SCAN single point, 2 runs (8 atoms): 11 s (504 k-points) and 16 s (539 k-points) on 16 vCPUs (AMD EPYC).", "Together these used 67 vCPU-minutes."]}}